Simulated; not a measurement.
{"formula": "C5H9FN2O3", "space_group": "P2_12_12_1", "property": "effective masses", "method": {"name": "r²SCAN+rVV10 without spin–orbit coupling or phonons, as the bare bands' conductivity masses, averaged over each edge's carriers at 300 K", "program": "The DFT code and BoltzTraP2 26.3.1"}, "notes": ["A carrier's mass is the harmonic mean over directions.", "The distance to the next band is the least at one k-point, among the states within 0.1 eV of the edge.", "Values are capped at 50 mₑ. A heavier mass is only rough, and the interpolation's noise can make it far too light.", "Coordinates of k are in the reciprocal axes of the conventional cell.", "The remaining notes are on the crystal's structure and ground state.", "In a crystal of molecules, the gap in r²SCAN+rVV10 was typically 35 to 45% narrower than by G₀W₀ in our tests."], "caution": "Some of these results are doubtful; see the notes after them.", "structure": {"cell": {"a": 4.975, "b": 9.073, "c": 15.956}, "sites": [["C", "4a", 0.0632, 0.1067, 0.4108], ["C", "4a", 0.0873, 0.0451, 0.4985], ["C", "4a", 0.1456, 0.8302, 0.7378], ["C", "4a", 0.1473, 0.0497, 0.2564], ["C", "4a", 0.1634, 0.9954, 0.3473], ["H", "4a", 0.0543, 0.592, 0.2564], ["H", "4a", 0.0289, 0.8494, 0.2092], ["H", "4a", 0.0406, 0.8957, 0.3529], ["H", "4a", 0.1173, 0.4608, 0.9036], ["H", "4a", 0.1257, 0.1294, 0.7133], ["H", "4a", 0.13, 0.0347, 0.8631], ["H", "4a", 0.1758, 0.21, 0.4075], ["H", "4a", 0.189, 0.9523, 0.138], ["H", "4a", 0.1798, 0.4745, 0.4865], ["O", "4a", 0.051, 0.3585, 0.8077], ["O", "4a", 0.1831, 0.9712, 0.0283], ["O", "4a", 0.1907, 0.7076, 0.7733], ["N", "4a", 0.1348, 0.5099, 0.9612], ["N", "4a", 0.1893, 0.9212, 0.2007], ["F", "4a", 0.2072, 0.6401, 0.107]], "relaxed_in": "r²SCAN+rVV10", "starting_structure": "a measured one from the Crystallography Open Database"}, "values": {"electron_mass_mₑ": 2.5, "electron_masses_by_direction_mₑ": {"along a": 1.3, "along c": 3.0, "along b": 7.7}, "electron_density_of_states_mass_mₑ": 2.6, "effective_density_of_conduction_states_at_300_K_per_cm3": 1.1e+20, "conduction_bottom_at": "Γ", "distance_to_the_next_conduction_band_eV": 0.0, "hole_mass_mₑ": 8.2, "hole_masses_by_direction_mₑ": {"along a": 4.7, "along b": 7.1, "along c": "over 50"}, "hole_density_of_states_mass_mₑ": 9.2, "effective_density_of_valence_states_at_300_K_per_cm3": 7e+20, "valence_top_at": "near k = (0, 0.3, 0)", "distance_to_the_next_valence_band_eV": 0.0}, "ground_state": {"method": "r²SCAN+rVV10", "program": "dft", "energy_above_hull_meV_per_atom": 164, "magnetic_order": "none"}, "notes_on_the_results": {"notes": ["Holes, whose edge lies at a point near k = (0, 0.3, 0): 4.66 mₑ along a, 7.11 along b and 85 along c, with a harmonic mean of 8.17. Their density-of-states mass, with all bands and valleys, is 9.21 mₑ. At the edge's own wavevector, the next band lies 0.02 eV lower. Among the states within 0.1 eV of the edge, that vertical distance falls to zero."], "on_the_method": {"known_error": "We have no test on crystals of molecules or on bands as narrow as its holes', whose masses depend strongly on the functional, and whose real carriers often hop as small polarons."}}, "run_times": {"this_property": ["r²SCAN+rVV10 single point with band energies, 7 runs (80 atoms, 16 k-points): from 13 s (bands at 1 k-point) to 6.0 min (bands at 320 k-points) on 16 vCPUs (Intel Xeon), summing to 15 min.", "BoltzTraP2, band interpolation and Boltzmann transport (80 atoms, 12 bands, 236 irreducible k-points): 6 s on 4 vCPUs (AMD EPYC).", "Together these used 4.0 vCPU-hours."]}}